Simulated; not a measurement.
{"formula": "Y6SnS5", "space_group": "C2/m", "property": "Bader charges", "method": {"name": "r²SCAN, with Bader's analysis of the density", "program": "our DFT code", "known_error": "In our tests on over 100 crystals, our DFT code's and VASP's mean charges of an element differed by 0.01 e in the median, and by about 0.3 e at most, in perchlorates, where our DFT code's match a calculation with all the electrons."}, "notes": ["Sites are numbered by element in the order of the structure's list, and are given only where an element's atoms differ by 0.05 e or more.", "A Bader charge is not an oxidation state: in a salt it's usually smaller, and in an alloy it also counts how the atoms share the space.", "Our own script averages the atoms' charges, and gives any maximum of the density on a bond between two like atoms of a non-metal or metalloid to those atoms.", "Electrons between the atoms, as in an electride, count as an atom's unless the density has a maximum there.", "The values leave out spin–orbit coupling."], "structure": {"cell": {"a": 6.935, "b": 12.001, "c": 6.934, "beta": 109.5}, "sites": [["Y", "4i", 0.2589, 0, 0.7418], ["Y", "8j", 0.2408, 0.328, 0.7408], ["Sn", "2a", 0, 0, 0], ["S", "2d", 0, 0.5, 0.5], ["S", "4g", 0, 0.3327, 0], ["S", "4h", 0, 0.1632, 0.5]], "relaxed_in": "r²SCAN", "starting_structure": "a calculated one from the Alexandria database"}, "values": {"mean_charges_e": {"Y": 1.74, "Sn": -2.0, "S": -1.68}, "charges_of_unlike_sites_e": {"S1": -1.72, "S2": -1.65, "S3": -1.7}, "mean_basin_volumes_Å3": {"Y": 15.7, "Sn": 37.6, "S": 28.0}}, "ground_state": {"method": "r²SCAN", "program": "our DFT code", "energy_above_hull_meV_per_atom": 41, "magnetic_order": "none"}, "run_times": {"this_property": ["Our DFT code, r²SCAN single point with Bader charges (12 atoms, 288 k-points): 13 s on 16 vCPUs (Intel Xeon)."]}}